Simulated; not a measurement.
{"formula": "BeSO4", "space_group": "I-4", "property": "relaxed structure and ground state", "method": {"name": "PBE+D3", "program": "dft", "in_general": "The crystal is relaxed with density functional theory in a plane-wave PAW code, using PBE+D3, with spin. That is PBE, a GGA functional, with the D3(BJ) correction for dispersion forces. DFT starts from a learned potential's guess (PET-MAD or PET-OMat) where that lies near the starting structure, and from the starting structure too where the guess goes far. A few collinear magnetic orders are tried wherever a moment survives, and the relaxation keeps the starting symmetry unless such an order lowers it. All this is at 0 K, for perfectly ordered crystals, without zero-point energy, spin–orbit coupling or a Hubbard U."}, "values": {"volume_Å3_per_atom": 11.65, "density_g_per_cm3": 2.5, "formation_energy_eV_per_atom": -1.833, "band_gap_eV": 7.01, "least_direct_gap_eV": 7.26, "magnetic_order": "none"}, "structure": {"cell": {"a": 4.482, "c": 6.957}, "sites": [["Be", "2a", 0, 0, 0], ["S", "2c", 0, 0.5, 0.25], ["O", "8g", 0.1427, 0.2658, 0.1299]], "relaxed_in": "PBE+D3", "starting_structure": "a measured one from the Crystallography Open Database", "before_relaxation": {"space_group": "I-4", "cell": {"a": 4.49, "c": 6.9}, "sites": [["Be", "2a", 0, 0, 0], ["S", "2c", 0, 0.5, 0.25], ["O", "8g", 0.128, 0.266, 0.12]]}}, "measured": ["Measured at an unlisted temperature: a = 4.490 Å and c = 6.900 Å (Tschermaks Mineralogische und Petrographische Mitteilungen 5, 227, 1955; COD 1528540). The relaxed volume is 0.5% larger. In the measured cell, the relaxed fractional coordinates put every atom within 0.10 Å of its measured place. One Be atom's 4 nearest O in the measured crystal lie at a mean of 1.56 Å, and in the relaxed one the same atoms lie at a mean of 1.63 Å. Either the calculation or the measurement may be at fault, since published coordinates are often much less sure than the cell."], "notes_on_the_results": {"notes": ["Relaxed BeSO₄: space group I-4, 6 atoms in the primitive cell, 11.65 Å³ per atom, 2.50 g/cm³", "Neighbours: Be has 4 O at 1.63 Å [BeO₄ tetrahedron]. S has 4 O at 1.49 Å. O has 1 S at 1.49 Å and 1 Be at 1.63 Å.", "Formation energy: −1.833 eV per atom, from hcp Be (space group P6_3/mmc), orthorhombic S₈ (space group Fddd) and O₂ molecules.", "Magnetism: no moments survive from a start with parallel spins.", "Band gap (PBE+D3): 7.01 eV, indirect, from the zone-boundary point k = (0.5, 0, 0.5) to Γ. The least direct gap is 7.26 eV, at Γ. Here k is in the reciprocal axes of the conventional cell."]}, "run_times": {"this_calculation": ["PBE+D3 single point, 2 runs (6 atoms): 3 s (5×5×5 k-mesh, spin-polarised) and 4 s (576 k-points) on 4 vCPUs (AMD EPYC).", "PBE+D3 relaxation (6 atoms, 5×5×5 k-mesh, 7 steps): 4 s on 4 vCPUs (AMD EPYC).", "PBE+D3 single point with band energies, 3 runs (6 atoms, 5×5×5 k-mesh): from 3 s (bands at 25 k-points) to 4 s (bands at 128 k-points) on 4 vCPUs (AMD EPYC), summing to 10 s.", "s-dftd3, D3 dispersion energies at several volumes (6 atoms): 1 s on 4 vCPUs (AMD EPYC).", "Together these used 88 vCPU-seconds."]}}